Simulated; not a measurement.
{"formula": "Lu5Os2O12", "space_group": "C2/m", "property": "band gap", "method": {"name": "HSE06, without phonons or spin–orbit coupling", "program": "dft", "known_error": "In our one test on a magnet of a 4d or 5d metal HSE06's gap was about 2 eV wider than the measured one, and in 44 magnetic insulators of 3d metals it missed by 0.7 eV on average."}, "notes": ["Whether the gap is direct is judged in the zone of the magnetic cell, which is twice as large as the crystal's primitive cell and folds its bands.", "Spin–orbit coupling, which is left out, may change this gap.", "An atomic sphere holds only a third to three quarters of a 4d or 5d ion's spin.", "The remaining notes are on the crystal's structure and ground state.", "The magnetic orders were compared without spin–orbit coupling, which is strong on Os, and can change which is lowest.", "r²SCAN can choose the wrong magnetic order, or give one to a crystal that really has none."], "caution": "Some of these results are doubtful; see the notes after them.", "values": {"band_gap_eV": 1.47, "gap_type": "direct", "least_direct_gap_eV": 1.47, "band_gap_with_spin_orbit_eV": null, "sizes_of_the_largest_moments_within_atomic_spheres_μB": {"Os": 0.75, "O": 0.12}}, "structure": {"cell": {"a": 12.229, "b": 5.568, "c": 7.308, "beta": 107.65}, "sites": [["Lu", "2a", 0, 0, 0], ["Lu", "4i", 0.3, 0, 0.14], ["Lu", "4i", 0.3117, 0, 0.6737], ["Os", "4h", 0, 0.2208, 0.5], ["O", "4i", 0.0026, 0, 0.2934], ["O", "4i", 0.4993, 0, 0.3207], ["O", "8j", 0.1524, 0.2522, 0.0714], ["O", "8j", 0.1677, 0.2525, 0.5882]], "relaxed_in": "r²SCAN", "starting_structure": "a guess, made by putting other elements into another crystal's structure, and relaxing or resizing it with learned potentials"}, "ground_state": {"method": "r²SCAN", "program": "dft", "energy_above_hull_meV_per_atom": 0, "band_gap_eV": 0.53, "band_gap_with_spin_orbit_eV": 0.44, "magnetic_order": "antiferromagnetic"}, "notes_on_the_results": {"notes": ["HSE06 can hold up moments and open a false gap in a compound of a 4d or 5d metal that is really a metal, as many ruthenates and molybdates are.", "HSE06 with spin–orbit coupling isn't set up here for magnets. The change that the coupling makes in r²SCAN would leave a gap of 1.38 eV, but what it does to this partly filled shell there needn't hold in HSE06.", "The remaining notes are on the crystal's structure and ground state.", "The ground state's band edges weren't searched for again with spin–orbit coupling, so its gap with that may be too wide."]}, "run_times": {"this_property": ["HSE06 single point with band energies (38 atoms, 18 k-points, bands at 9 k-points, spin-polarised): 2.4 min on 32 vCPUs (Intel Xeon)."]}}